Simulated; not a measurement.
{"material": "amorphous SiO₂/largely crystalline HfO₂ with an oxide layer of Dy, at 10.9×10¹⁴ cations/cm²", "family": "thinner and thicker dipole layers between amorphous silica and largely crystalline hafnia", "design": {"dopant": "Dy", "codopant": null, "share": 50, "cations": 12}, "added_cations_1e14_per_cm2": {"Dy": 10.88}, "method": "Learned potentials made this structure. NEP89 quenched the two films, and PET-MAD relaxed them, and then, with every mass set to 25 u, melted the middle of the stack at 5000 K, held it at 3200 K for 4.5 ps, cooled it to 1400 K in 9 ps and then to 100 K, and relaxed it. r²SCAN in our DFT code at 500 eV (PAW, Γ point, dipole correction) then relaxed it for up to 12 steps, towards 0.12 eV/Å. Atoms tagged 0 stayed where the potentials put them, and those tagged 2 moved as one body. The undoped stacks' and crystalline oxides' values were calculated beforehand in our DFT code, with the same PAW files. A threshold shift is the vacuum step of a blank, which is the same stack with a layer of HfO₂, less this stack's. The learned potential is poor for open 4f shells, so it melted Y in place of Dy, and only the DFT relaxation tells the two apart. There Dy is trivalent, with its 4f electrons held in the core, so their levels are left out of the gap. The blank's layer has as many cations as this one. What HSE06 adds to the blank is taken from a blank with eight. No cell was tested for whether bonds still join the silica to the hafnia.", "check_against_measurements": "At this dose the method failed its check. With La, Al and Y, mean shifts from the blank were 0.37 V off, where predicting no shift gives 0.29, though the three came out in the measured order. From the stack with no layer, which wasn't the check's zero, they were 0.20 V off. The measured values were interpolated or scaled from other doses, and the other elements and quantities are unchecked at this one. Measured with Dy alone, in other stacks: about −0.25 V from a 1 nm cap, of which an unknown share reached the interface (Van Elshocht et al., Journal of Vacuum Science and Technology B 27, 209, 2009).", "limits": "There is no silicon channel, gate metal or fixed charge, and the layer was put at the interface by hand. The potentials have no explicit long-range electrostatics. PET-MAD's energies favour large dipoles more than r²SCAN's do, so it probably exaggerates differences between layers. The slab's free faces can set its gap. The melt's height is fixed by an assumed volume for each oxide, which the added thickness mostly repeats.", "note": "This is one small glass. Its step scatters from glass to glass by 0.6 to 1.2 V, depending on the layer, so only the mean of many is a prediction. A state's shares are as our DFT code divides it among the atoms, and another division would give other shares.", "caution": "Some of these results are doubtful; see the notes after them.", "zero_of_the_shifts": "The blank only adds HfO₂ to HfO₂, which should shift nothing, yet its vacuum step lies 0.41 ± 0.05 V from that of the stack with no layer, for an unknown cause. So the zero of these shifts is unsure by about that much, and those from the blank were mostly more negative than the measured ones.", "threshold_shift_of_all_cells_V": {"mean": -0.648, "standard_error": 0.07, "cells": 127, "mean_from_the_stack_with_no_layer": -0.243}, "r2SCAN": {"vacuum_step_hafnia_less_silica_eV": -1.616, "slab_gap_eV": 3.368, "highest_filled_state_shares": {"O": 0.95, "Si": 0.0, "Hf": 0.04, "Dy": 0.0}, "lowest_empty_state_shares": {"O": 0.47, "Si": 0.0, "Hf": 0.45, "Dy": 0.07}, "threshold_shift_V": -0.454, "largest_force_left_eV_per_angstrom": 0.129, "dopants": {"Dy": {"effective_coordination_number": 5.19, "oxygen_bond_angstrom": 2.262, "share_of_its_oxygens_on_Si": 0.28, "share_of_its_oxygens_on_Hf": 0.67}}, "Si_O_Si_bridges": 42, "oxygens_on_one_Si": 12, "O_O_bonds": 0}, "structure_from_the_learned_potentials": {"cell_angstrom": [10.5, 10.5, 31.0], "elements": "O O O Si O O Si Si O O O O O O Si O O Si Si O O O Si O O Si Si Si Si O O O Si Si O O O O O O O O O Si O Si O O O O O O Si Si Si O Si O Si O Si O O Si O Si Si O O O O O O O Hf Hf O O O Hf O O O Hf O Hf Hf O O O O Hf O Hf O O Hf O Hf O Hf O O Hf O Hf O O O O O O Hf O O O O Hf Hf Hf O O O O O Hf O Hf O O O Hf Hf Hf O O Hf O Hf O O O O O O Dy O Dy O Dy Dy O O O Dy Dy Dy Dy O Dy Dy O O O O Dy O O O O Dy O O O", "tags": "010101000100110001111001111100000010100001110011001100111000000011110011212111122111122221111111211112222122122221112211222111121211211221221121111111111111111111111111111111", "positions_angstrom": [[1.491, 1.993, 8.985], [3.972, 2.001, 10.255], [9.067, 2.102, 5.48], [6.288, 7.762, 11.34], [9.126, 8.83, 7.637], [2.47, 8.45, 12.719], [10.117, 4.784, 8.361], [3.852, 3.66, 6.648], [1.049, 8.034, 7.704], [5.515, 8.411, 10.047], [8.272, 7.332, 5.637], [5.706, 0.946, 8.206], [7.428, 2.206, 9.883], [0.274, 10.152, 9.155], [5.2, 6.271, 7.263], [8.322, 10.027, 5.442], [3.523, 3.583, 8.209], [0.751, 0.916, 10.016], [1.862, 7.881, 16.354], [2.293, 3.908, 10.685], [7.646, 6.888, 10.996], [2.605, 4.09, 5.736], [10.39, 8.672, 8.64], [1.829, 0.288, 11.118], [1.095, 3.924, 13.197], [8.469, 2.237, 11.172], [7.897, 10.022, 11.566], [2.435, 4.201, 12.29], [1.323, 4.971, 6.111], [8.034, 4.657, 5.833], [4.728, 7.453, 6.257], [4.507, 6.543, 8.71], [7.152, 0.854, 8.958], [3.943, 8.838, 6.553], [3.01, 7.655, 10.435], [4.949, 4.838, 6.559], [9.779, 5.106, 9.955], [9.481, 3.463, 7.657], [6.614, 1.457, 5.761], [8.233, 0.871, 7.739], [0.058, 4.29, 5.371], [7.496, 10.138, 9.972], [4.956, 0.468, 16.378], [4.131, 7.959, 9.323], [1.112, 4.947, 7.739], [1.286, 8.006, 6.091], [9.961, 1.686, 10.74], [4.966, 7.213, 12.229], [4.82, 10.1, 6.126], [6.773, 6.34, 7.524], [8.34, 3.488, 12.146], [9.988, 7.713, 9.874], [9.26, 3.594, 6.04], [5.319, 1.043, 6.616], [2.848, 2.864, 9.511], [2.751, 5.816, 12.455], [2.35, 10.121, 12.526], [9.29, 6.03, 7.722], [9.034, 8.709, 6.013], [0.013, 8.662, 5.363], [8.076, 6.075, 6.64], [2.578, 8.879, 5.703], [1.52, 6.485, 5.614], [8.101, 0.973, 6.116], [6.732, 9.073, 12.256], [3.312, 7.237, 11.968], [9.372, 6.524, 10.817], [7.674, 1.06, 12.122], [3.565, 8.89, 8.132], [4.25, 2.17, 6.22], [3.871, 0.059, 12.952], [9.329, 9.506, 11.92], [6.919, 5.37, 24.93], [0.209, 5.095, 22.878], [4.207, 5.608, 25.03], [6.011, 1.01, 18.071], [0.297, 4.838, 18.581], [4.06, 1.59, 18.496], [2.483, 5.808, 19.665], [4.324, 1.705, 25.07], [8.231, 0.256, 25.072], [7.142, 3.957, 21.742], [4.368, 7.73, 20.766], [8.516, 9.624, 21.113], [6.618, 4.93, 14.989], [6.988, 7.298, 24.244], [1.425, 3.564, 23.461], [5.285, 7.32, 25.463], [0.005, 3.488, 25.05], [3.325, 9.549, 22.815], [0.094, 9.639, 20.983], [2.276, 4.793, 17.749], [6.432, 2.759, 17.015], [4.48, 9.778, 20.988], [8.336, 1.371, 22.645], [4.873, 4.545, 20.101], [9.581, 9.078, 24.865], [7.923, 8.235, 19.834], [3.864, 5.913, 21.249], [3.025, 8.976, 15.949], [8.091, 2.644, 20.663], [8.047, 8.056, 25.637], [8.334, 6.181, 23.099], [9.197, 5.107, 24.624], [5.714, 1.954, 23.637], [3.825, 2.699, 20.154], [2.738, 2.114, 23.988], [4.917, 5.395, 23.215], [9.022, 5.288, 16.527], [2.353, 5.02, 24.467], [3.002, 10.497, 25.229], [8.506, 9.011, 23.155], [6.409, 3.876, 23.482], [2.521, 6.636, 17.108], [2.142, 6.834, 21.928], [3.765, 1.21, 21.363], [10.28, 6.767, 25.11], [4.196, 8.934, 24.7], [6.087, 4.264, 18.402], [9.611, 9.787, 17.15], [4.654, 3.655, 25.545], [5.515, 0.015, 25.19], [8.042, 3.295, 24.528], [8.8, 0.82, 20.01], [10.059, 3.191, 20.684], [6.756, 8.427, 18.124], [8.118, 4.004, 18.966], [9.408, 1.8, 24.407], [0.242, 0.923, 17.908], [0.229, 0.35, 25.017], [5.428, 9.687, 18.996], [7.516, 6.475, 15.782], [6.851, 0.115, 23.564], [0.832, 4.843, 20.604], [0.997, 7.346, 15.091], [2.9, 7.348, 24.926], [1.71, 0.218, 23.496], [6.497, 10.317, 21.467], [1.317, 6.825, 23.718], [5.822, 8.769, 23.297], [0.513, 1.726, 22.797], [2.536, 4.061, 21.735], [0.859, 8.794, 23.833], [6.691, 6.224, 18.054], [2.004, 3.049, 19.361], [0.982, 2.068, 14.487], [6.204, 2.364, 19.644], [2.661, 0.213, 17.473], [4.209, 4.229, 17.408], [9.773, 3.364, 17.273], [4.942, 1.781, 12.1], [8.67, 7.915, 17.332], [10.377, 6.606, 20.379], [0.978, 8.74, 17.498], [10.473, 5.46, 14.5], [8.965, 6.2, 18.781], [7.593, 3.179, 14.185], [1.546, 8.086, 20.136], [8.783, 7.044, 14.451], [10.199, 8.628, 13.638], [4.875, 9.484, 14.906], [3.575, 3.262, 13.005], [9.519, 2.803, 15.15], [1.176, 4.151, 16.173], [7.63, 10.294, 17.619], [4.499, 2.712, 15.66], [2.569, 1.699, 15.849], [2.658, 9.922, 19.709], [6.178, 8.127, 16.103], [10.081, 6.53, 12.265], [0.542, 1.19, 20.142], [5.834, 1.981, 14.111], [9.69, 10.013, 15.312], [1.22, 0.024, 13.592]]}, "structure_after_r2SCAN": {"cell_angstrom": [10.5, 10.5, 31.0], "elements": "O O O Si O O Si Si O O O O O O Si O O Si Si O O O Si O O Si Si Si Si O O O Si Si O O O O O O O O O Si O Si O O O O O O Si Si Si O Si O Si O Si O O Si O Si Si O O O O O O O Hf Hf O O O Hf O O O Hf O Hf Hf O O O O Hf O Hf O O Hf O Hf O Hf O O Hf O Hf O O O O O O Hf O O O O Hf Hf Hf O O O O O Hf O Hf O O O Hf Hf Hf O O Hf O Hf O O O O O O Dy O Dy O Dy Dy O O O Dy Dy Dy Dy O Dy Dy O O O O Dy O O O O Dy O O O", "tags": "010101000100110001111001111100000010100001110011001100111000000011110011212111122111122221111111211112222122122221112211222111121211211221221121111111111111111111111111111111", "positions_angstrom": [[1.491, 1.993, 8.985], [3.941, 2.004, 10.205], [9.067, 2.102, 5.48], [6.351, 7.652, 11.234], [9.126, 8.83, 7.637], [3.028, 8.536, 12.723], [10.117, 4.784, 8.361], [3.852, 3.66, 6.648], [1.049, 8.034, 7.704], [5.529, 8.388, 10.013], [8.272, 7.332, 5.637], [5.706, 0.946, 8.206], [7.436, 2.17, 9.946], [0.222, 10.172, 9.105], [5.2, 6.271, 7.263], [8.322, 10.027, 5.442], [3.523, 3.583, 8.209], [0.779, 0.884, 9.976], [1.865, 8.017, 16.05], [2.316, 3.986, 10.593], [7.717, 6.81, 10.891], [2.605, 4.09, 5.736], [10.39, 8.672, 8.64], [1.941, 0.17, 10.917], [1.114, 3.824, 13.022], [8.517, 2.168, 11.239], [7.868, 9.95, 11.484], [2.459, 4.22, 12.2], [1.323, 4.971, 6.111], [8.034, 4.657, 5.833], [4.728, 7.453, 6.257], [4.507, 6.543, 8.71], [7.152, 0.854, 8.958], [3.943, 8.838, 6.553], [3.016, 7.626, 10.431], [4.949, 4.838, 6.559], [9.789, 5.054, 9.943], [9.481, 3.463, 7.657], [6.614, 1.457, 5.761], [8.233, 0.871, 7.739], [0.058, 4.29, 5.371], [7.423, 10.096, 9.916], [4.852, 0.646, 15.847], [4.127, 7.956, 9.314], [1.112, 4.947, 7.739], [1.286, 8.006, 6.091], [10.032, 1.641, 10.809], [5.1, 6.925, 12.042], [4.82, 10.1, 6.126], [6.773, 6.34, 7.524], [8.392, 3.399, 12.225], [10.048, 7.672, 9.834], [9.26, 3.594, 6.04], [5.319, 1.043, 6.616], [2.83, 2.875, 9.485], [2.712, 5.852, 12.453], [2.57, 10.144, 12.325], [9.29, 6.03, 7.722], [9.034, 8.709, 6.013], [0.013, 8.662, 5.363], [8.076, 6.075, 6.64], [2.578, 8.879, 5.703], [1.52, 6.485, 5.614], [8.101, 0.973, 6.116], [6.75, 8.955, 12.187], [3.463, 7.164, 11.921], [9.418, 6.487, 10.748], [7.694, 0.955, 12.095], [3.565, 8.89, 8.132], [4.25, 2.17, 6.22], [4.007, 0.31, 12.698], [9.331, 9.459, 11.694], [6.916, 5.499, 24.398], [0.2, 5.218, 22.342], [4.204, 5.736, 24.498], [5.954, 1.193, 17.464], [0.292, 5.212, 18.114], [4.033, 1.78, 17.955], [2.481, 5.996, 19.22], [4.321, 1.834, 24.538], [8.228, 0.385, 24.54], [7.146, 4.034, 21.218], [4.318, 7.942, 20.203], [8.541, 9.828, 20.631], [6.368, 5.207, 14.734], [6.986, 7.427, 23.712], [1.422, 3.692, 22.929], [5.283, 7.449, 24.931], [0.002, 3.617, 24.518], [3.33, 9.734, 22.266], [0.11, 9.81, 20.516], [2.321, 5.006, 17.33], [6.455, 2.929, 16.456], [4.465, 10.008, 20.446], [8.38, 1.451, 22.112], [4.904, 4.764, 19.555], [9.579, 9.207, 24.334], [7.932, 8.432, 19.373], [3.901, 6.111, 20.726], [2.943, 9.161, 15.603], [8.083, 2.81, 20.047], [8.045, 8.185, 25.105], [8.331, 6.309, 22.567], [9.194, 5.236, 24.092], [5.712, 2.083, 23.105], [3.842, 2.923, 19.579], [2.735, 2.243, 23.456], [4.915, 5.523, 22.684], [8.897, 5.218, 15.932], [2.35, 5.149, 23.935], [2.999, 10.626, 24.698], [8.504, 9.14, 22.623], [6.406, 4.005, 22.95], [2.686, 6.861, 16.771], [2.185, 6.988, 21.436], [3.843, 1.458, 20.804], [10.278, 6.896, 24.578], [4.194, 9.063, 24.168], [6.091, 4.455, 17.822], [9.602, 9.966, 16.806], [4.652, 3.784, 25.013], [5.512, 0.144, 24.658], [8.039, 3.423, 23.996], [8.841, 0.988, 19.471], [10.068, 3.373, 20.064], [6.726, 8.616, 17.694], [8.125, 4.183, 18.448], [9.406, 1.928, 23.875], [0.302, 1.043, 17.511], [0.227, 0.479, 24.485], [5.38, 9.896, 18.478], [7.463, 6.65, 15.412], [6.848, 0.243, 23.032], [0.822, 5.065, 20.136], [0.992, 7.397, 14.839], [2.898, 7.477, 24.394], [1.708, 0.347, 22.964], [6.502, 10.49, 20.942], [1.314, 6.954, 23.186], [5.819, 8.898, 22.765], [0.531, 1.867, 22.224], [2.528, 4.204, 21.198], [0.856, 8.923, 23.301], [6.704, 6.417, 17.622], [1.994, 3.284, 18.77], [0.713, 1.864, 14.118], [6.187, 2.558, 19.048], [2.61, 0.407, 17.018], [4.206, 4.358, 16.919], [9.95, 3.475, 17.022], [5.211, 1.963, 11.867], [8.685, 8.06, 16.904], [10.375, 6.843, 19.992], [0.942, 8.818, 17.206], [10.474, 5.502, 14.217], [8.945, 6.416, 18.406], [7.562, 3.425, 14.352], [1.584, 8.269, 19.634], [8.744, 7.212, 14.106], [10.238, 8.658, 13.413], [4.786, 9.518, 14.509], [3.714, 3.396, 12.839], [9.495, 2.681, 15.078], [1.186, 4.396, 15.831], [7.602, 10.455, 17.134], [4.292, 2.896, 15.108], [2.387, 1.832, 15.386], [2.61, 10.187, 19.273], [6.152, 8.303, 15.719], [10.19, 6.506, 12.153], [0.598, 1.343, 19.716], [5.906, 2.234, 13.854], [9.831, 10.208, 14.974], [1.35, -0.121, 13.328]]}, "notes_on_the_results": {"known_limit": "Where our DFT code holds a lanthanide's 4f shell in the core, it uses pslibrary's PAW files with an added f projector. That projector was set by agreement with VASP, so a repeat in VASP isn't wholly independent. "}, "run_times": ["melt and quench of 2 cells with the learned potential PET-MAD, 64 runs (174 atoms): 2,479 to 5,408 s each on 4 vCPUs (AMD EPYC, Intel Xeon).", "r²SCAN relaxation in our DFT code, 127 runs (174 atoms): 151 to 1,354 s each on 16 vCPUs (AMD EPYC, Intel Xeon).", "HSE06 single point in our DFT code, 4 runs (174 atoms): 646 to 1,273 s each on 16 vCPUs (AMD EPYC, Intel Xeon)."]}